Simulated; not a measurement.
{"film": "Ni", "face": "Ni(111)", "precursor": "Ni(CH2CHCH2)2", "co_reactants": ["O2"], "about": "A calculated cycle of thermal atomic layer deposition (ALD), in growth on one face of the film itself, so it says nothing of nucleation on another material. Its values are calculated, and use a measurement only where they say so. The precursor and the process may never have been tried, and volatility wasn't calculated. * marks an adsorbed species, (g) a gas and (s) a solid. Formulas show which atoms are joined, and no multiple bonds.", "caveat": "In rev-vdW-DF2's tests of this slab with Cl, CO and an adatom, a finer k-mesh than the energies' moved an energy of adsorption by up to 0.01 eV (0.8%), a wider cell (where the site was the same) by 0.007 eV (0.4%), and more held layers by 0.01 eV (0.6%), where the percentages are of those energies' mean size. r²SCAN+rVV10 makes the clean slab a stronger magnet than rev-vdW-DF2 does (0.81 μB an atom against 0.65), and can stand apart on it: counted from CH₄ and H₂, it puts a C atom 0.48 eV higher, against at most 0.13 on the pure metals without spin.", "series": ["Thermal ALD on Ni(111) with O2, in which the metal's precursor changes", "Thermal ALD on Ni(111) from Ni(CH2CHCH2)2, in which the co-reactant changes", "Thermal ALD from Ni(CH2CHCH2)2 and O2, in which the film or its face changes"], "conditions": "Ni(CH2CHCH2)2 at 10 Pa for 2 s, then O2 at 100 Pa for 10 s, each followed by 5 s in vacuum.", "method": {"slab": "The slab was cut from the crystal at rev-vdW-DF2's lattice (a = 3.497 Å), and is 6.1 Å thick, with its lowest 50% of atoms held. It's a magnet in rev-vdW-DF2, with up to 0.7 μB on an atom, and the learned potentials that proposed its structures take no spin.", "dft": "Plane-wave PAW DFT in our DFT code. Each adsorbed fragment and each step was calculated alone on a slab about 11 to 14 Å wide. Learned potentials proposed poses and paths, and rev-vdW-DF2 gave the structures and the adsorbates' harmonic vibrations. r²SCAN+rVV10, optB88-vdW and RPBE are single points on those. optB88-vdW is close kin to rev-vdW-DF2, so their agreement shows little. RPBE has no dispersion, and can leave a molecule unbound on those structures, which acts as a false barrier to its landing, so its kinetics means little for bulky precursors.", "network": "The steps were listed by rule: the loss of each ligand, the scissions of small fragments, chosen transfers of H and of ligands, and the ways to volatile products. A step outside that list may be faster. A metal complex or silane that any of our cycles doses is taken only in the pose in which it lands, even where a step makes it on the face. Some have a form that is lower by 0.2 to about 2 eV, so such a step can be far too slow. A larger ligand breaks down only by the one or two routes that a rough search with the learned potential PET-MAD found easiest, and takes H in one order. That choice matters: for one Ru precursor, adding other cycles' carbon fragments cut the growth 7 to 600 times, and the precursor's own deposition thousands of times.", "rates": "Harmonic transition-state theory, on the adsorbates' own modes less a saddle's lowest, with those under 50 cm⁻¹ raised to that, and ideal gases with their full entropy. There's no tunnelling, and equivalent paths count once. Diffusion and a molecule's landing in its adsorbed state are assumed to have no barrier. An atom joins or leaves a solid, with no barrier, as a bare adatom. On a flat face a lone one usually lies well above the solid, so the last ligand may leave more easily at a real step or island. A metal atom can also do so with one of the face's O, as at a kink, and in a further run with one halogen. Either can give etching, which may or may not be real. Where DFT's layers of a compound film's own elements, or of Al or Zn, gather into islands, atoms also pass straight between those and the solids, which can speed etching as well as growth, though a step's values are a lone adatom's. Other atoms first have to leave theirs.", "simulation": "Our own mean-field rate equations, with 15 sites a nm² and nothing fitted to measurements, ran from the clean face for up to 100 cycles. Residues can go on building up for thousands, so even a growth that isn't marked as still changing may later fall, or stop. By-products never return, one with a metal, Si or B but no C or H leaves no faster than its vapour pressure in that functional allows (where it isn't also a reactant, and the calculated solids and 100 Pa of O2 can make it up; RPBE's is often many powers of ten above the others', and can give false etching), and the face keeps its structure. In a cycle, residues stay on top and block the face, and a solid that their chemical potentials favour is only noted. The precursor was also run by itself, on the steps that all its cycles on this face share, and once more with its metal's carbides, nitrides, oxides and phosphides free to grow and one atomic layer of the film within reach. Any carbon of its own can also become graphite, with no barrier, in a third such run, and in no other. In those three its own O, and its N except on a nitride, are crowded as its other fragments are. No other solid has a surface of its own, so the model can miss the growth of an oxide that ends a real window. The cycles ended sooner only where they repeated exactly, or were very slow to integrate. Any others are marked as still changing if their deposit varied by over 5% plus 0.005 atoms a nm² in the last 30, unless they swing. A swing's mean can depend on the time steps. Bare foreign adatoms that are under 1e-20 a site name no solid, unless the face also holds islands of them, or bare carbon chains.", "crowding": "A fragment's binding weakens as in DFT's layers of it, or of one with the same two or more atoms other than H, and steeply beyond the densest, which a small cell can make too sharp for a large ligand. Any other, and NH3, is raised by the layer's spreading pressure times its van der Waals footprint, and if it's volatile by at most its binding. Any attraction in DFT's layers is left out, unless single atoms gather into islands. A gas with a calculated vapour pressure counts as volatile above 1e-4 Pa, a sharp switch that can itself start or stop the growth. Only this cycle's own layers lend their curves, so another cycle on this face may crowd the same fragment differently. A molecule that may lie on top of the layer takes almost no room, so one that evaporates slowly can pile up past a layer. A metal complex's saddle is raised as its reactants are, and any other by the mean of its two sides. There are no hydrogen bonds between unlike species, so NH3 and H2O are hindered too much. In 5678 of our rev-vdW-DF2 calculations of a fragment or a saddle in a layer of another, made after this rule was chosen, the mean rise was 0.52 eV, and 0.80 eV by this rule, whose mean error was 0.50 eV (77% of the rises' mean size). 40% of those layers were of O, CO, Cl or F, and 75% on pure metals. A full layer can jam, since a step's products need their whole size in it, which can give a false lack of growth. Growth can be very sensitive to those sizes: making one residue 7% smaller cut one cycle's a hundredfold, and giving fragments that differ only in H their own sizes, in place of one, moved some onsets by over 200 K, in several functionals alike. The model also assumes that H crowds only H, that bare metal atoms crowd only each other, that a co-reactant's own O, N, halogen, Si, B, Al or Zn species crowd only each other (but for O beside a halide or oxide precursor), and that all the rest crowd each other. In DFT's layers those groups do crowd each other. The assumption stands in for a real layer's defects and for reactions on top of it, so the groups' amounts can add up to more than a real face holds. One further run has a single group. Where a layer was calculated in two cells, and its lone fragment binds more strongly in the wider one than in the narrower, that gain is left out, as is any smaller repulsion."}, "checks_against_measurements": ["This model missed our pass mark against published processes (70% of each outcome right, and temperatures within 50 K, better than guessing their median and 75% in order). So did an earlier version, whose cases guided its changes. It ran at its own doses, on flat faces, and is fitted to no case, but wasn't built blind to any. Growth counted, self-limited or not, at any temperature that the paper tried, unless one foreign solid stayed favoured. The figures are rev-vdW-DF2's. Its new cases are too few for a pass. Of 6 processes that grew the metal, it grew it in 3, but all of those are just old cases with one more dose. In 6 that grew an oxide or a nitride, it grew no metal, but nothing else either. For 7 precursors, its temperatures of decomposition were a mean 219 K from the published ones (42% of the absolute temperature; +162 K with its sign), or 120 K (23%; +40 K) if their carbon can become graphite, against 85 K for guessing their median. Many of the published ones are only upper bounds, and one is disputed. On the old cases, which are no test of the changes, it grew the metal in 19 of the 24 that did (RPBE in 4, and rev-vdW-DF2 in 2 if every adsorbate crowds every other), and wrongly in 3 of the 11 that didn't. It was off by 78 K (16%; +58 K) in 18 lowest reported temperatures of growth, against 47 K for guessing, and by 267 K (50%; +255 K) in 8 of decomposition, or 126 K (24%; +37 K) with graphite, against 86 K. Temperatures outside 50 to 650 °C count as those ends, and without graphite 9 of the 15 precursors didn't decompose below 650 °C. Most of the processes that grew the metal burn the ligands of Ru, Rh or Ir, and none confirms the model's growth from a chloride, or of a silicide or an aluminide.", "The model also missed our pass mark on published processes for Co, Cu, Ni, Pt, W and four nitrides, with no silicide or aluminide among them. They were listed beforehand, but the model was then changed after runs on closely related cycles, and a few weren't calculated. In rev-vdW-DF2 it grew the metal in 13 of 15 that did (7 if every adsorbate crowds every other, and 4 in RPBE), though two of those were only a Cu precursor's own decomposition. The count stayed at 13 until more of nitrogen's steps were added, which made it 14, but that came after these results had been seen, so the gain is no test. It grew the metal in just 2 of 12 more that had been set aside as poorer tests. It grew a conducting nitride in 2 of 10 that did, and only from 450 °C. Of 28 that gave an oxide, another nitride or nothing, it wrongly grew the conductor in 11 (4 with that crowding), and nothing in 14. With O₂ or O₃ as the only co-reactant, all 12 processes of Co, Cu, Ni and W really gave oxides, but it gave the metal in 7. It was off by a mean 122 K (23% of the absolute temperature; +89 K with its sign) in 11 lowest reported temperatures of growth, most of all on the nitrides, against 79 K for guessing their median. In 11 temperatures of decomposition, many only bounds and none on Cu or Ni, it was off by 264 K (51%; +264 K), or 135 K (26%; +84 K) with graphite, against 66 K. Those figures count as 650 °C the 2 that didn't grow below that, and the 7 that didn't decompose (1 with graphite).", "Against the tabulated enthalpies of 26 whole reactions of 12 precursors (halides, carbonyls and RuO₄), for each molecule of precursor, the mean absolute error was 1.57 eV (47% of the mean size) in rev-vdW-DF2, 1.59 (47%) in r²SCAN+rVV10, 1.94 (57%) in optB88-vdW and 1.76 (52%) in RPBE. Every one was too far uphill in every method, so the methods' spread doesn't show this error. VASP repeated three of them in all but RPBE, and was a further 0.05 to 0.36 eV uphill (2% to 13% of the error). In rev-vdW-DF2, 93 differences between them of over 0.3 eV (5.1 on average) were 15% off, and 95% had the right sign. So rev-vdW-DF2 missed our pass mark (0.5 eV and 15%). For 3 that burn two precursors' ligands, the mean absolute error was 5.53 eV (8.9% of the mean size) in rev-vdW-DF2, 4.46 (7.1%) in r²SCAN+rVV10, 5.67 (9.1%) in optB88-vdW and 4.88 (7.8%) in RPBE. So rev-vdW-DF2 missed our pass mark (the same).", "Against 15 barriers of small molecules on Ru, Rh, Ir and NiAl, derived from measurements (three are those of functionals that match molecular beams, one of them RPBE), the mean absolute error was 0.41 eV (46% of the mean size) in rev-vdW-DF2, 0.50 (55%) in r²SCAN+rVV10, 0.35 (39%) in optB88-vdW and 0.16 (18%) in RPBE. On average rev-vdW-DF2 put the 7 from the gas 0.56 eV (77%) too low, the 5 splittings on the surface 0.29 eV (31%) too low and the 3 recombinations 0.28 eV (22%) too high. In rev-vdW-DF2, 29 differences between them of over 0.2 eV (0.87 on average) were 58% off, and 86% had the right sign. So rev-vdW-DF2 missed our pass mark (0.2 eV and 25%, with differences under 50% off and 85% right in sign). RPBE met it. Trends between faces are barely tested. No measured case had a halogen, a precursor or a large ligand, or was on Mo or a silicide.", "Against 9 binding energies of H, O and small molecules on Ru, Rh and Ir, derived from measurements, the mean absolute error was 0.33 eV (29% of the mean size) in rev-vdW-DF2, 0.49 (43%) in r²SCAN+rVV10, 0.33 (29%) in optB88-vdW and 0.29 (25%) in RPBE. In rev-vdW-DF2, all of them were too strong. RPBE's error is mostly that of NH₃ and two alkanes, which it binds too weakly or not at all. In rev-vdW-DF2, 7 differences between them of over 0.2 eV (0.61 on average) were 25% off, and 100% had the right sign. So rev-vdW-DF2 missed our pass mark (0.2 eV and 25%, with differences under 50% off and 85% right in sign). Trends between faces are barely tested. No measured case had a halogen, a precursor or a large ligand, or was on Mo or a compound."], "this_network": {"fragments": 54, "steps": {"with a saddle": 108, "with an estimated top": 1}, "layers": 11}, "how_steps_are_given": "Each functional's list is the reaction energy and the barrier (electronic, in eV), and log10 of the rate constant per second at 200, 300 and 400 °C. All are for the bare face, and count from reactants that lie apart, so crowding changes them. A rate is the constant times each reactant's coverage, and a landing's is for one site at its dose's pressure. The bonds and the prefactor are rev-vdW-DF2's, and the prefactor goes with the electronic barrier at 300 °C. The lists of fastest steps rank only scissions, chosen transfers and desorption, and not additions or most other reverse steps, which may be faster.", "cycle": {"simulation": "rev-vdW-DF2's at 200 °C", "outcome": "self-limited growth", "its last cycle's balance for each Ni atom, to two figures, without traces but with side reactions, which an endless supply of gas can make huge": "Ni(CH2CHCH2)2(g) + 5.6 O2(g) → Ni(s) + 5.2 CO2(g) + 0.25 C2H2(g) + 0.32 CO(g) + 4.2 H2(g) + 0.57 H2O(g)", "doubt": "For its gases to leave at 200 °C, the model's crowding has to weaken their binding: C2H2's by at least 1.1 eV. On a real face they may stay, or react in another way.", "route": "One closed route along that cycle's net flows, for one unit of Ni. Others run beside it, so its net reaction needn't be the balance.", "net": {"reaction": "Ni(CH2CHCH2)2(g) + 6 O2(g) → Ni(s) + 6 CO2(g) + 5 H2(g)", "electronic energy, and free energy at 200, 300 and 400 °C with each gas at 1 bar, in eV": {"rev-vdW-DF2": [-24.52, -27.14, -27.55, -27.97], "r²SCAN+rVV10": [-23.93, -26.55, -26.96, -27.39], "optB88-vdW": [-24.65, -27.28, -27.69, -28.11], "RPBE": [-23.97, -26.6, -27.01, -27.43]}, "agreement": "The functionals agree on the sign at 300 °C, where they differ by up to 0.73 eV, or 3% of its mean size.", "by_other_methods": {"about": "Enthalpy at 298 K, partly from measurement. The gases and the solid's free atoms are in each method, in Gaussians, with rev-vdW-DF2's vibrations. The atoms condense by their elements' measured enthalpies of sublimation (CRC Handbook, 2000), and a compound forms from its elements in rev-vdW-DF2. It has no spin–orbit coupling, whose lowering of a heavy atom would put deposition further downhill. No rate or simulation uses it. Against the tabulated enthalpies of 12 reductions of gaseous halides and oxides by H₂, the mean absolute error was 0.46 eV (20% of the mean size) in ωB97M-V, 0.55 (23%) in ωB97M(2) and 0.35 (15%) in CCSD(T). So ωB97M-V missed our pass mark (0.5 eV and 15%). On the 26 reactions by which the slabs' methods were checked, the mean absolute error was 0.72 eV (21% of the mean size) in ωB97M-V, 0.85 (25%) in ωB97M(2) and 0.32 (9.4%) in CCSD(T). On the 3 that burn ligands, the mean absolute error was 1.68 eV (2.7% of the mean size) in ωB97M-V, 1.68 (2.7%) in ωB97M(2) and 0.32 (2.1%) in CCSD(T) (on the 1 that gave a value). No scored case had Rh or Ir. The double hybrid ωB97M(2) can break down on Ni and Co complexes: it gives 4.0 eV for Ni(CO)4 → Ni + 4 CO, over twice CCSD(T)'s 1.9. No scored case had Co.", "enthalpy_at_25_°C_eV": {"CCSD(T)": -26.04, "ωB97M-V": -26.39, "ωB97M(2)": -24.89}}}, "doses": [{"dose": "Ni(CH2CHCH2)2", "sum": "Ni(CH2CHCH2)2(g) → Ni(s) + 7/2 H2(g) + 3 CHC*", "steps": [{"step": "Ni(CH2CHCH2)2(g) → Ni(CH2CHCH2)2*", "rev-vdW-DF2": [-2.07, 0.0, 3.8, 3.8, 3.8], "r²SCAN+rVV10": [-2.34, 0.0, 3.8, 3.8, 3.8], "optB88-vdW": [-1.94, 0.0, 3.8, 3.8, 3.8], "RPBE": [-0.03, 0.0, -0.3, -0.4, -0.4]}, {"step": "Ni(CH2CHCH2)2* → Ni(CH2CHCH2)* + CH2CHCH2*", "note": "Its top is the highest of several saddles.", "rev-vdW-DF2": [-0.16, 0.36, 9.3, 10.0, 10.5], "r²SCAN+rVV10": [-0.11, 0.38, 9.1, 9.8, 10.3], "optB88-vdW": [-0.21, 0.27, 10.2, 10.7, 11.1], "RPBE": [-0.51, 0.33, 9.6, 10.3, 10.7], "bonds_at_the_saddle": "Ni–C 3.30 Å", "log10_prefactor": 13.1}, {"step": "Ni(CH2CHCH2)* → Ni* + CH2CHCH2*", "rev-vdW-DF2": [0.11, 0.42, 7.8, 8.5, 9.0], "r²SCAN+rVV10": [-0.05, 0.32, 8.9, 9.4, 9.8], "optB88-vdW": [0.26, 0.46, 7.4, 8.1, 8.7], "RPBE": [0.72, 0.9, 2.7, 4.3, 5.4], "bonds_at_the_saddle": "Ni–C 2.65 Å", "log10_prefactor": 12.2}, {"step": "CH2CHCH2* → CH2CHCH* + H*", "times": "2", "rev-vdW-DF2": [0.0, 0.55, 8.3, 9.1, 9.7], "r²SCAN+rVV10": [0.01, 0.59, 7.9, 8.8, 9.4], "optB88-vdW": [0.04, 0.6, 7.8, 8.7, 9.4], "RPBE": [0.07, 0.62, 7.5, 8.5, 9.2], "bonds_at_the_saddle": "C–H 1.75 Å", "log10_prefactor": 14.0}, {"step": "CH2CHCH* → CHCHCH* + H*", "times": "2", "rev-vdW-DF2": [-0.13, 0.45, 9.5, 10.1, 10.6], "r²SCAN+rVV10": [-0.06, 0.5, 8.9, 9.7, 10.3], "optB88-vdW": [-0.11, 0.49, 9.0, 9.8, 10.3], "RPBE": [-0.05, 0.51, 8.8, 9.6, 10.2], "bonds_at_the_saddle": "C–H 1.70 Å", "log10_prefactor": 14.1}, {"step": "CHCHCH* → C2H2* + CH*", "times": "2", "rev-vdW-DF2": [-0.28, 0.75, 5.2, 6.6, 7.6], "r²SCAN+rVV10": [-0.17, 0.81, 4.7, 6.1, 7.1], "optB88-vdW": [-0.23, 0.83, 4.5, 6.0, 7.0], "RPBE": [-0.25, 0.81, 4.7, 6.1, 7.2], "bonds_at_the_saddle": "C–C 1.98 Å", "log10_prefactor": 13.2}, {"step": "2 CH* → C2H2*", "rev-vdW-DF2": [-0.32, 0.75, 5.0, 6.5, 7.4], "r²SCAN+rVV10": [-0.52, 0.66, 6.0, 7.3, 8.1], "optB88-vdW": [-0.28, 0.78, 4.6, 6.1, 7.2], "RPBE": [-0.31, 0.78, 4.7, 6.2, 7.2], "bonds_at_the_saddle": "C–C 1.90 Å", "log10_prefactor": 13.0}, {"step": "C2H2* → CHC* + H*", "times": "3", "rev-vdW-DF2": [0.31, 1.13, 2.9, 4.8, 6.1], "r²SCAN+rVV10": [0.29, 1.13, 2.9, 4.8, 6.2], "optB88-vdW": [0.34, 1.17, 2.4, 4.4, 5.8], "RPBE": [0.39, 1.24, 1.7, 3.9, 5.3], "bonds_at_the_saddle": "C–H 1.77 Å", "log10_prefactor": 14.7}, {"step": "2 H* → H2*, with no saddle by assumption", "times": "7/2", "note": "Many starts of H2* fell apart as they relaxed on the learned potential PET-MAD, so the simulation lets it split and rejoin with no saddle, beside any path that has one. DFT didn't test that.", "reaction_energy_eV": {"rev-vdW-DF2": 0.82, "r²SCAN+rVV10": 0.85, "optB88-vdW": 0.79, "RPBE": 0.76}}, {"step": "H2* → H2(g)", "times": "7/2", "rev-vdW-DF2": [0.26, 0.26, 11.8, 12.2, 12.4], "r²SCAN+rVV10": [0.35, 0.35, 10.9, 11.4, 11.7], "optB88-vdW": [0.2, 0.2, 12.5, 12.7, 12.9], "RPBE": [0.0, 0.0, 13.0, 13.1, 13.1], "log10_prefactor": 14.4}, {"step": "Ni* → Ni(s)", "reaction_energy_eV": {"rev-vdW-DF2": -1.17, "r²SCAN+rVV10": -1.26, "optB88-vdW": -1.11, "RPBE": -1.05}}]}, {"dose": "O2", "sum": "6 O2(g) + 3 CHC* → 6 CO2(g) + 3/2 H2(g)", "steps": [{"step": "O2(g) → O2*", "times": "6", "rev-vdW-DF2": [-1.67, 0.0, 5.2, 5.1, 5.1], "r²SCAN+rVV10": [-1.82, 0.0, 5.2, 5.1, 5.1], "optB88-vdW": [-1.73, 0.0, 5.2, 5.1, 5.1], "RPBE": [-0.91, 0.0, 5.2, 5.1, 5.1]}, {"step": "O2* → 2 O*, with no saddle by assumption", "times": "6", "note": "Many starts of O2* fell apart as they relaxed on the learned potential PET-MAD, so the simulation lets it split and rejoin with no saddle, beside any path that has one. DFT didn't test that.", "reaction_energy_eV": {"rev-vdW-DF2": -3.28, "r²SCAN+rVV10": -3.46, "optB88-vdW": -3.27, "RPBE": -3.09}}, {"step": "CHC* + O* → CHCO*", "times": "3", "rev-vdW-DF2": [0.09, 1.81, -5.9, -2.6, -0.2], "r²SCAN+rVV10": [0.19, 1.97, -7.6, -4.0, -1.4], "optB88-vdW": [0.12, 1.82, -6.0, -2.7, -0.3], "RPBE": [-0.1, 1.78, -5.6, -2.3, 0.0], "bonds_at_the_saddle": "C–O 1.85 Å", "log10_prefactor": 13.3}, {"step": "CHCO* → CO* + CH*", "times": "3", "rev-vdW-DF2": [-0.83, 0.31, 10.2, 10.8, 11.2], "r²SCAN+rVV10": [-0.58, 0.49, 8.3, 9.2, 9.8], "optB88-vdW": [-0.88, 0.3, 10.3, 10.9, 11.2], "RPBE": [-0.91, 0.24, 10.9, 11.4, 11.7], "bonds_at_the_saddle": "C–C 1.80 Å", "log10_prefactor": 13.5}, {"step": "CH* + O* → HCO*", "times": "3", "rev-vdW-DF2": [0.52, 1.46, -2.2, 0.5, 2.4], "r²SCAN+rVV10": [0.6, 1.5, -2.7, 0.2, 2.1], "optB88-vdW": [0.49, 1.47, -2.3, 0.4, 2.4], "RPBE": [0.38, 1.47, -2.3, 0.5, 2.4], "bonds_at_the_saddle": "C–O 1.78 Å", "log10_prefactor": 13.4}, {"step": "HCO* → CO* + H*", "times": "3", "rev-vdW-DF2": [-1.26, 0.21, 11.3, 11.7, 11.9], "r²SCAN+rVV10": [-1.22, 0.16, 11.8, 12.1, 12.2], "optB88-vdW": [-1.21, 0.25, 10.9, 11.3, 11.6], "RPBE": [-1.31, 0.22, 11.2, 11.6, 11.8], "bonds_at_the_saddle": "C–H 1.17 Å", "log10_prefactor": 13.5}, {"step": "CO* + O* → CO2*", "times": "6", "rev-vdW-DF2": [1.13, 1.62, -3.8, -0.8, 1.4], "r²SCAN+rVV10": [1.22, 1.52, -2.7, 0.1, 2.1], "optB88-vdW": [1.07, 1.62, -3.7, -0.7, 1.4], "RPBE": [0.49, 1.59, -3.4, -0.5, 1.6], "bonds_at_the_saddle": "O–C 1.59 Å", "log10_prefactor": 13.5}, {"step": "CO2* → CO2(g)", "times": "6", "rev-vdW-DF2": [0.15, 0.15, 12.5, 12.6, 12.7], "r²SCAN+rVV10": [0.22, 0.22, 11.8, 12.0, 12.2], "optB88-vdW": [0.21, 0.21, 11.9, 12.1, 12.3], "RPBE": [-0.08, 0.0, 13.0, 13.1, 13.1], "log10_prefactor": 14.0}, {"step": "2 H* → H2*, with no saddle by assumption", "times": "3/2", "values": "as above"}, {"step": "H2* → H2(g)", "times": "3/2", "values": "as above"}]}]}, "competing_reactions": {"fastest_steps_of_each_reactant_and_ligand": {"Ni(CH2CHCH2)2*": [{"step": "Ni(CH2CHCH2)2* → Ni(CH2CHCH2)* + CH2CHCH2*", "values": "as above"}, {"step": "Ni(CH2CHCH2)2* → Ni(CH2CHCH2)(CH2CHCH)* + H*", "rev-vdW-DF2": [-0.48, 0.53, 8.9, 9.7, 10.3], "r²SCAN+rVV10": [-0.52, 0.54, 8.9, 9.7, 10.3], "optB88-vdW": [-0.47, 0.57, 8.6, 9.4, 10.0], "RPBE": [-0.61, 0.6, 8.2, 9.2, 9.8], "bonds_at_the_saddle": "C–H 1.74 Å", "log10_prefactor": 14.4}, {"step": "Ni(CH2CHCH2)2* + O* → Ni(CH2CHCH2)(CH2CHCH)* + OH*", "rev-vdW-DF2": [-0.25, 1.07, 3.3, 5.0, 6.3], "r²SCAN+rVV10": [-0.49, 0.9, 5.1, 6.5, 7.6], "optB88-vdW": [-0.29, 1.09, 3.1, 4.9, 6.2], "RPBE": [-0.43, 1.1, 2.9, 4.8, 6.1], "bonds_at_the_saddle": "C–H 1.44 Å, H–O 1.27 Å", "log10_prefactor": 14.5}, {"step": "Ni(CH2CHCH2)2* → Ni(CH2CHCH2)2(g)", "rev-vdW-DF2": [2.07, 2.07, -4.6, -0.7, 2.0], "r²SCAN+rVV10": [2.34, 2.34, -7.5, -3.1, 0.0], "optB88-vdW": [1.94, 1.94, -3.2, 0.5, 3.0], "RPBE": [0.03, 0.03, 13.0, 13.1, 13.1], "log10_prefactor": 17.6}], "O2*": [{"step": "O2* → 2 O*", "rev-vdW-DF2": [-3.28, 0.04, 12.4, 12.4, 12.5], "r²SCAN+rVV10": [-3.46, 0.01, 12.7, 12.7, 12.7], "optB88-vdW": [-3.27, 0.04, 12.3, 12.4, 12.4], "RPBE": [-3.09, 0.07, 12.0, 12.1, 12.2], "bonds_at_the_saddle": "O–O 1.51 Å", "log10_prefactor": 12.7}, {"step": "O2* → O2(g)", "rev-vdW-DF2": [1.67, 1.67, -0.8, 2.2, 4.2], "r²SCAN+rVV10": [1.82, 1.82, -2.5, 0.8, 3.1], "optB88-vdW": [1.73, 1.73, -1.4, 1.7, 3.8], "RPBE": [0.91, 0.91, 7.3, 8.9, 10.0], "log10_prefactor": 16.9}], "CH2CHCH2*": [{"step": "CH2CHCH2* → CH2CHCH* + H*", "values": "as above"}, {"step": "CH2CHCH2* + O* → CH2CHCH* + OH*", "rev-vdW-DF2": [0.22, 1.23, 1.1, 3.2, 4.7], "r²SCAN+rVV10": [0.05, 1.14, 2.0, 3.9, 5.3], "optB88-vdW": [0.23, 1.28, 0.6, 2.7, 4.3], "RPBE": [0.25, 1.26, 0.8, 2.9, 4.4], "bonds_at_the_saddle": "C–H 1.44 Å, H–O 1.28 Å", "log10_prefactor": 14.0}]}, "the_precursor_alone": {"about": "One dose and purge of the precursor on the clean face at 400 °C, in rev-vdW-DF2's simulation.", "gases_given_off_less_taken_up_per_nm2": {"C2H2(g)": 24, "H2(g)": 24, "Ni(CH2CHCH2)2(g)": -9.5}, "left_on_each_nm2": {"C2*": 4.7, "C*": 0.093}, "one_of_its_routes": "Ni(CH2CHCH2)2(g) → Ni(s) + 3 C2H2(g) + 2 H2(g)", "steps": [{"step": "Ni(CH2CHCH2)2(g) → Ni(CH2CHCH2)2*", "values": "as above"}, {"step": "Ni(CH2CHCH2)2* → Ni(CH2CHCH2)(CH2CHCH)* + H*", "values": "as above"}, {"step": "Ni(CH2CHCH2)(CH2CHCH)* → Ni(CH2CHCH2)* + CH2CHCH*", "rev-vdW-DF2": [0.31, 0.48, 7.5, 8.3, 8.9], "r²SCAN+rVV10": [0.43, 0.43, 8.3, 8.9, 9.4], "optB88-vdW": [0.3, 0.52, 7.1, 7.9, 8.6], "RPBE": [0.16, 0.76, 4.6, 5.9, 6.8], "bonds_at_the_saddle": "Ni–C 3.12 Å", "log10_prefactor": 12.5}, {"step": "Ni(CH2CHCH2)* → Ni* + CH2CHCH2*", "values": "as above"}, {"step": "CH2CHCH2* → CH2CHCH* + H*", "values": "as above"}, {"step": "CH2CHCH* → CHCHCH* + H*", "times": "2", "values": "as above"}, {"step": "CHCHCH* → C2H2* + CH*", "times": "2", "values": "as above"}, {"step": "2 CH* → C2H2*", "values": "as above"}, {"step": "C2H2* → C2H2(g)", "times": "3", "rev-vdW-DF2": [2.83, 2.83, -12.8, -7.6, -4.0], "r²SCAN+rVV10": [2.99, 2.99, -14.6, -9.1, -5.3], "optB88-vdW": [2.65, 2.65, -10.9, -6.1, -2.7], "RPBE": [1.99, 1.99, -3.9, -0.3, 2.2], "log10_prefactor": 17.2}, {"step": "2 H* → H2*, with no saddle by assumption", "times": "2", "values": "as above"}, {"step": "H2* → H2(g)", "times": "2", "values": "as above"}, {"step": "Ni* → Ni(s)", "values": "as above"}]}, "by_thermodynamics": {"about": "Each reactant's most favourable overall reaction by itself or with the film, whatever its rate, among the calculated solids and this network's gases, by rev-vdW-DF2's free energy at 300 °C.", "Ni(CH2CHCH2)2": {"reaction": "Ni(CH2CHCH2)2(g) → Ni(s) + 7/2 C(s) + 5/2 CH4(g)", "electronic energy, and free energy at 200, 300 and 400 °C with each gas at 1 bar, in eV": {"rev-vdW-DF2": [-3.86, -4.63, -4.77, -4.91], "r²SCAN+rVV10": [-4.01, -4.77, -4.92, -5.06], "optB88-vdW": [-3.89, -4.66, -4.8, -4.94], "RPBE": [-3.27, -4.04, -4.18, -4.32]}, "agreement": "The functionals agree on the sign at 300 °C, where they differ by up to 0.74 eV, or 16% of its mean size."}, "O2": {"reaction": "2 Ni(s) + O2(g) → 2 NiO(s)", "electronic energy, and free energy at 200, 300 and 400 °C with each gas at 1 bar, in eV": {"rev-vdW-DF2": [-2.99, -2.14, -1.96, -1.79], "r²SCAN+rVV10": [-5.02, -4.16, -3.99, -3.82], "optB88-vdW": [-3.4, -2.54, -2.37, -2.2], "RPBE": [-2.08, -1.22, -1.05, -0.88]}, "agreement": "The functionals agree on the sign at 300 °C, where they differ by up to 2.94 eV, or 126% of its mean size."}}, "decomposition_in_the_gas": {"method": "Single points in Gaussian bases in our DFT code, on PBE0-D3(BJ) structures, for the single steps that a search with the learned potential OrbMol-v2 found likeliest. Saddles have transition-state theory's rates, and bonds that break without one a ceiling, from rejoining at every collision. The rates are for 10 Pa of the vapour in 100 Pa of N2, and are forward ones alone, so less is lost where the products rejoin. Surfaces, chains and routes of several steps aren't counted, and can be far faster. Against 5 measured rates of silanes' and aluminium alkyls' eliminations at high pressure, the rates were off by a mean factor of 18.1 in ωB97M-V, 19.8 in PBE0-D3(BJ) and 86.0 in r²SCAN-D4. As free-energy barriers, in ωB97M-V, 8 differences between them of over 0.2 eV (0.68 on average) were 29% off, and 100% had the right sign. So ωB97M-V missed our pass mark (tenfold, with differences under 50% off and 85% right in sign). No transition metal's rate was checked, nor the slowing at low pressure. These rates aren't in the simulation.", "Ni(CH2CHCH2)2": {"fastest_at_400_°C": "Ni(CH2CHCH2)2 → Ni + CH2CHCH2CH2CHCH2", "doubts": ["Some of these results are doubtful; see the notes after them."], "log10 of a ceiling on the calculated channels' forward rate per second at 200, 300 and 400 °C": {"ωB97M-V": [-9.1, -4.5, -1.2], "PBE0-D3(BJ)": [-11.0, -6.0, -2.5], "r²SCAN-D4": [-18.6, -11.8, -7.0], "ωB97M(2)": [-25.7, -17.7, -12.1], "CCSD(T)": [-18.4, -12.1, -7.7]}, "notes_on_the_results": {"doubts": ["The fastest channel, Ni(CH2CHCH2)2 → Ni + CH2CHCH2CH2CHCH2, needs a change of spin, so its real rate may be lower by many powers of ten.", "ωB97M-V's energy of Ni(CH2CHCH2)2 → Ni + CH2CHCH2CH2CHCH2 is 84 kJ/mol below CCSD(T)'s 334 (both electronic), so the main value is unsure.", "The energy of Ni(CH2CHCH2)2 → Ni + CH2CHCH2CH2CHCH2 by ωB97M(2) lies 66 kJ/mol outside the other functionals' 250 to 357 (all electronic). Either side may be wrong."]}}, "O2": {"fastest_at_400_°C": "O2 → 2 O", "log10 of a ceiling on the calculated channels' forward rate per second at 200, 300 and 400 °C": {"ωB97M-V": [-48.3, -38.7, -32.0], "PBE0-D3(BJ)": [-49.1, -39.4, -32.5], "r²SCAN-D4": [-51.4, -41.2, -34.1], "ωB97M(2)": [-47.9, -38.4, -31.7], "CCSD(T)": [-45.8, -36.6, -30.2]}}}}, "simulated_growth": {"about": "Simulated every 25 °C. Growth is the metal's atoms a nm² in the last cycle, and counts from 0.15. It's unlimited, as in chemical vapour deposition, if it's over 30 or if a dose of the precursor by itself still deposits over a quarter as much after 200 to 1,900 s of it, on the shared steps, which lack any traps or routes that this cycle's add. That deposit may then still be changing, by tenfold or more. What one reactant deposits otherwise is named at about that share, and etching is a net loss of the metal. Such rates assume an endless supply of gas. Self-limited growth needn't be saturated, since the cycle may clear the residues that stop a reactant by itself. A window is where growth is self-limited, the metal's share of the deposit is within 9 at.% of the film's, the precursor doesn't go on depositing with its residues, and no foreign solid is named. One is named only if it's favoured at the end of every dose (in unlimited growth, of the precursor's), among the elements and the incomplete set of compounds, nearly all binary, that were calculated. The face also has to hold over one atom a nm² of each of its foreign elements, even if only in whole ligands, so a solid may be favoured within a window too. Of several, the one that gains most for each of its atoms is named, though another may be more stable. Wherever growth passed those tests as self-limited, up to five cycles were also run with the precursor's dose 100 times as long, and likewise with that of any co-reactant with Al or Zn. The precursor's part of a deposit is its metal, and that co-reactant's is all the rest. Unless that part was then under 4.5 atoms a nm², or under 7.5 times the usual growth, whole runs followed with the dose 10 and 100 times as long, and one that swings gives its mean. A rise from one length to the next is steep if each usual dose's length adds over 0.15 atoms a nm², and over a quarter of the usual growth. Growth doesn't count as self-limited where that part passes 45 atoms a nm² (80 for the precursor on a metal, with a co-reactant of Si or B, or with one of Al or Zn where the precursor alone deposits under 0.15) with or after a steep rise, even if it then levels off. Where the hundredfold dose gave under 45, but over 13.5 and over 22.5 times the usual growth, a dose 1,000 times as long was run too, which counts only if its own rise is steep. All those runs start from the clean face, which a longer dose can poison sooner, so a rise can be missed. The amounts are given up to 400 °C, and not for the further runs. All four functionals put every checked deposition from a halide, a carbonyl or RuO4 too far uphill, by about half of its enthalpy's mean size, so a lack of growth, or etching, may be false even where they agree.", "doubt": "With O2 or O3 alone, all 12 checked published processes of Co, Cu, Ni and W gave oxides, which can't grow in these cycles, so the growth of metallic Ni is probably false. With no Hubbard U, rev-vdW-DF2 forms NiO from its elements with a static energy of -1.50 eV, 40% less in size than r²SCAN+rVV10's -2.51, so it may miss an oxide. The precursor's carbon has no sink in the model's main runs, so any that stays shuts the face, and limits the growth by assumption. A lack of deposition by the precursor alone, or a window's upper end, is therefore no sign that it's stable. In the other limit, if its carbon can also become graphite with no barrier, which may be too easy, the precursor alone first goes on depositing at 150 °C in rev-vdW-DF2. Only bare C atoms and chains become graphite, so any other fragments can jam the face, and delay that by over 100 K. NiO leaves as fast as its vapour pressure in the model allows at 550 to 650 °C in RPBE. That rate is an upper bound, and the pressure can be several powers of ten off, so any etching, onset or end of growth there is unsure. Near or below the simulated amounts of O*, DFT's layers rebuild the face or react, so their saturation is unsure, and a real face may go on reacting. Whether rev-vdW-DF2 has a window rests on which adsorbates are assumed to crowd each other.", "rev-vdW-DF2": {"outcomes": {"50 to 125 °C": "no growth of Ni, with solid C favoured", "150 to 250 °C": "self-limited growth", "275 to 400 °C": "unlimited growth, with solid C favoured", "425 to 475 °C": "unlimited growth, with solid C favoured; the precursor by itself deposits more if its residues can form Ni3C (which is unstable to its elements at 300 °C, and so stands for an impure film)", "500 to 650 °C": "unlimited growth, with solid C favoured"}, "°C": [100, 150, 200, 250, 300, 350, 400], "Ni in a cycle": [0, 2.0, 2.2, 2.7, 4.3, 7.5, 11], "Ni from the precursor alone, with no sink for its carbon": [0, 0.011, 0.11, 0.49, 1.3, 3.2, 7.0], "Ni from the precursor alone, if its residues can form solids, and its carbon graphite, with no barrier": [0, 0.76, 9.8, 160, 1800, 14000, 76000], "atoms a nm² in a cycle with longer doses of Ni(CH2CHCH2)2": {"225 °C": {"times as long": [1, 10, 100], "Ni": [2.4, 5.4, 35]}, "250 °C": {"times as long": [1, 10, 100], "Ni": [2.7, 8.7, 68]}}, "C left in broken ligands by its first dose": [10, 11, 9.6, 9.5, 9.5, 9.5, 9.5], "at_125_°C_where_the_cycles_give_no_growth": {"left_on_each_nm2": {"O*": 11, "NiO(CH2CHCH2)*": 3.1}}}, "r²SCAN+rVV10": {"outcomes": {"50 to 150 °C": "no growth of Ni, with solid NiO favoured", "175 to 200 °C": "self-limited growth, with solid NiO favoured", "225 to 300 °C": "self-limited growth", "325 °C": "growth; the deposit rises steeply with a longer dose of Ni(CH2CHCH2)2, to several layers", "350 to 650 °C": "unlimited growth, with solid C favoured"}, "°C": [100, 150, 200, 250, 300, 350, 400], "Ni in a cycle": [0, 0, 2.1, 2.2, 2.6, 4.2, 5.3], "Ni from the precursor alone, with no sink for its carbon": [0, 0, 0.0081, 0.043, 0.26, 1.2, 2.2], "Ni from the precursor alone, if its residues can form solids, and its carbon graphite, with no barrier": [0, 0.62, 8.5, 140, 1700, 13000, 74000], "atoms a nm² in a cycle with longer doses of Ni(CH2CHCH2)2": {"275 °C": {"times as long": [1, 10, 100], "Ni": [2.3, 4.5, 26]}, "300 °C": {"times as long": [1, 10, 100], "Ni": [2.6, 8.1, 58]}, "325 °C": {"times as long": [1, 10, 100], "Ni": [3.3, 14, 110]}}, "C left in broken ligands by its first dose": [10, 11, 9.7, 9.5, 9.5, 9.5, 9.5], "at_150_°C_where_the_cycles_give_no_growth": {"left_on_each_nm2": {"O*": 12, "NiO(CH2CHCH2)*": 3.1}}}, "optB88-vdW": {"outcomes": {"50 to 125 °C": "no growth of Ni, with solid NiO favoured", "150 to 200 °C": "self-limited growth", "225 °C": "growth; the deposit rises steeply with a longer dose of Ni(CH2CHCH2)2, to several layers", "250 to 650 °C": "unlimited growth, with solid C favoured"}, "°C": [100, 150, 200, 250, 300, 350, 400], "Ni in a cycle": [0, 2.0, 2.7, 5.1, 19, 53, 80], "Ni from the precursor alone, with no sink for its carbon": [0, 0.051, 0.25, 2.0, 14, 46, 75], "Ni from the precursor alone, if its residues can form solids, and its carbon graphite, with no barrier": [0.0069, 0.29, 5.3, 67, 790, 6300, 36000], "atoms a nm² in a cycle with longer doses of Ni(CH2CHCH2)2": {"200 °C": {"times as long": [1, 10, 100], "Ni": [2.7, 5.8, 36]}, "225 °C": {"times as long": [1, 10, 100], "Ni": [3.3, 12, 100]}}, "C left in broken ligands by its first dose": [13, 11, 9.5, 9.5, 9.5, 9.5, 9.5], "at_125_°C_where_the_cycles_give_no_growth": {"left_on_each_nm2": {"O*": 12, "NiO(CH2CHCH2)*": 3.1}, "most_limiting_step": "The face is still slowly filling with C, of which the doses remove less than they bring."}}, "RPBE": {"outcomes": {"50 to 175 °C": "no growth of Ni, with solid NiO favoured", "200 to 575 °C": "no growth of Ni", "600 to 650 °C": "etching"}, "°C": [100, 150, 200, 250, 300, 350, 400], "Ni in a cycle": [0, 0, 0, 0.0095, 0.019, 0.031, 0.047], "Ni from the precursor alone, with no sink for its carbon": [0, 0, 0, 0, 0.0069, 0.012, 0.02], "Ni from the precursor alone, if its residues can form solids, and its carbon graphite, with no barrier": [0, 0, 0.0061, 0.011, 0.019, 0.031, 0.047], "C left in broken ligands by its first dose": [0.0079, 0.019, 0.036, 0.067, 0.11, 0.18, 0.27], "at_400_°C_where_the_cycles_give_no_growth": {"left_on_each_nm2": {"O*": 5.8}, "most_limiting_step": "Ni(CH2CHCH2)2* → Ni(CH2CHCH2)* + CH2CHCH2*, in the dose and purge of Ni(CH2CHCH2)2. Its barrier on the bare face is 0.33 eV. Made ten times faster both ways, it raises the growth a few cycles later from 0.047 to 0.37, the most of 32 tried that pile up no residue. Over the last 20 of 200 more cycles the mean growth is 0.37 with that haste, and 0.047 without."}}, "rev-vdW-DF2, if every adsorbate crowds every other": {"50 to 225 °C": "no growth of Ni, with solid NiO favoured", "250 to 325 °C": "unlimited growth, with solid C favoured", "350 °C": "no growth of Ni, with solid NiO favoured", "375 °C": "no growth of Ni", "400 to 650 °C": "unlimited growth, with solid C favoured"}}, "one_simulated_cycle": {"about": "Cycle 3 of rev-vdW-DF2's simulation at 200 °C, on each nm². Only the largest amounts are given.", "doses": [{"dose": "Ni(CH2CHCH2)2", "gases_given_off_less_taken_up": {"H2(g)": 7.3, "Ni(CH2CHCH2)2(g)": -2.2, "CO2(g)": 1.7, "CO(g)": 0.7, "H2O(g)": 0.55, "C2H2(g)": 0.55, "CH2CO(g)": 0.013}, "left_after_its_purge": {"O*": 4.8, "CHC*": 4.1, "C2H2*": 0.45, "C2*": 0.21}}, {"dose": "O2", "gases_given_off_less_taken_up": {"O2(g)": -12, "CO2(g)": 9.6, "H2(g)": 1.8, "H2O(g)": 0.7}, "left_after_its_purge": {"O*": 9.5}}]}, "simulated_window_up_to_400_°C": {"rev-vdW-DF2": "150 to 250 °C", "r²SCAN+rVV10": "225 to 300 °C", "optB88-vdW": "150 to 200 °C", "RPBE": "none", "agreement": "The functionals disagree on whether there is one.", "rev-vdW-DF2, if every adsorbate crowds every other": "none", "what the precursor's own deposition leaves of each window if its carbon can also become graphite with no barrier": {"rev-vdW-DF2": "none", "r²SCAN+rVV10": "none", "optB88-vdW": "150 °C"}, "caveat": "Within rev-vdW-DF2's window, a long dose of the precursor by itself favours solid C. It might go on decomposing on that solid, which the model can't show, so a real window may end far lower.", "solids_within_a_cycle": "At 200 °C rev-vdW-DF2 favours solid C after Ni(CH2CHCH2)2, by 1.19 eV an atom; and NiO after O2, by 0.46 eV an atom. The model keeps such atoms on top, for another dose to remove, so a real film may be less pure, or that solid.", "self-limited growth, without the window's other conditions": {"rev-vdW-DF2": "150 to 250 °C", "r²SCAN+rVV10": "175 to 300 °C", "optB88-vdW": "150 to 200 °C", "RPBE": "none"}}}